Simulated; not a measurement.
{"formula": "Ni6RhCu", "space_group": "Fmmm", "property": "magnetocrystalline anisotropy and orbital moments", "method": {"name": "r²SCAN with spin–orbit coupling, in the projected form, by second variation, summed by tetrahedra, without the spins' canting", "program": "dft", "known_error": "On 20 ferromagnetic metals in our tests, given their measured structures and orders, it had the measured easy direction for 16 and the anisotropy constant within a factor of two for 10, but another order can reverse its sign. r²SCAN has no unique form for spins that can tilt. On 60 random magnets with small cells, in the DFT code but with smearing, older PAW data and coarser k-meshes, the spin–orbit part in its multicollinear form, which we trust less, differed from the projected form's by a median of 21%, and had the other sign for 6."}, "notes": ["The anisotropy field is 2K/M, the magnetic hardness is √(K/μ₀M²), and the bound on the energy product is for a coercivity as large as that field.", "The anisotropy is for 0 K, and includes the dipolar energy. We haven't tested the orbital moments against measurements.", "An element's sites are numbered as they come in the structure.", "The remaining notes are on the crystal's structure and ground state.", "r²SCAN can give a metal moments that are too large, or that the real one lacks, and can choose the wrong order."], "caution": "The crystal's structure or ground state is in some doubt; see the notes after the results.", "structure": {"cell": {"a": 5.013, "b": 7.076, "c": 10.048}, "sites": [["Ni", "8i", 0, 0, 0.2512], ["Ni", "16j", 0.25, 0.25, 0.1295], ["Rh", "4a", 0, 0, 0], ["Cu", "4b", 0, 0, 0.5]], "relaxed_in": "r²SCAN", "starting_structure": "a calculated one from the Alexandria database"}, "values": {"anisotropy_constant_MJ_per_m3": 0.36, "anisotropy_energy_meV_per_magnetic_atom": 0.028, "easy_axis": "b", "hard_axis": "c", "direction_is_clear_of_the_k_point_error": true, "anisotropy_field_T": 1.3, "magnetic_hardness_parameter": 0.97, "bound_on_the_energy_product_kJ_per_m3": 95, "spin_magnetisation_T": 0.69, "orbital_moments_μB": {"spins along b": {"Ni1": 0.053, "Ni2": 0.056, "Rh": 0.065, "Cu": 0.004}, "spins along a": {"Ni1": 0.06, "Ni2": 0.053, "Rh": 0.06, "Cu": 0.005}}}, "ground_state": {"method": "r²SCAN", "program": "dft", "energy_above_hull_meV_per_atom": 29, "magnetic_order": "ferromagnetic"}, "notes_on_the_results": {"notes": ["Spin–orbit coupling is added to the collinear state by second variation. In r²SCAN the spin moments within atomic spheres are Ni1 0.84, Ni2 0.81, Rh 0.75, Cu 0.06 μB. The magnetic atoms are taken to be those of Ni1, Ni2 and Rh.", "The easiest direction is b. Spins along a cost 0.0283 meV per magnetic atom more, and along c, the hardest, 0.0312. The barrier between the first two is K = 0.356 MJ/m³, to within about 0.051 from the k-points and how they are summed.", "In meV per magnetic atom, the energy along a less that along b is made of +0.0200 from spin–orbit coupling in second variation with smearing, +0.0082 from removing the smearing and +0.0001 from the dipolar fields between the atoms (without a sample's shape). Half the change in each element's spin–orbit energy is Ni −0.0177, Rh +0.0386, Cu −0.0016. That splits what two elements cause together equally between them, and would add up to the first part if second order were exact.", "Orbital moments are means over a site's atoms, projected on orthogonalised (Löwdin) atomic orbitals, in second variation, and positive where parallel to the atom's spin.", "The dipolar part is summed over the spin density of the run without spin–orbit coupling. It leaves out each atom's field on itself, taking an atom to be all the points that lie nearest to it.", "In its projected form, r²SCAN sees the spin density only along the direction that is being tested, so a tilt of the spins away from that direction has no exchange field. Symmetry lets the spins cant when they lie along some of these directions. The projected form leaves out the energy of that canting, which can exceed the whole anisotropy, and reverse its sign.", "The finest k-mesh has 13,608 points. The directions' energies are summed on it by tetrahedra, which have no smearing but converge more slowly with the k-mesh. The density, the spin and orbital moments and the elements' shares have a Gaussian smearing of 0.1 eV. The PAW data and the cutoff, of 528 eV, are the defaults of the DFT code.", "The remaining notes are on the crystal's structure and ground state.", "The ground state leaves out spin–orbit coupling, which is strong on Rh, and can change or remove the moments, and with them the order and any gap."]}, "run_times": {"this_property": ["r²SCAN single point (8 atoms, 504 k-points, spin-polarised): 32 s on 4 vCPUs (Intel Xeon).", "NumPy and SciPy, dipolar sum over the spin density: 3 s on 4 vCPUs (Intel Xeon).", "r²SCAN single point with force-theorem magnetic anisotropy, continued from the converged state, 2 runs (8 atoms, 504 k-points, spin-polarised): 4.4 min (4,032-point k-mesh for the non-self-consistent bands) and 14 min (13,608-point k-mesh for the non-self-consistent bands) on 4 vCPUs (Intel Xeon).", "Together these used 75 vCPU-minutes."]}}